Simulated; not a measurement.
{"formula": "Mg2MnN3", "space_group": "Cmc2_1", "property": "effective masses", "method": {"name": "r²SCAN without spin–orbit coupling or phonons, as the bare bands' conductivity masses, averaged over each edge's carriers at 300 K", "program": "The DFT code and BoltzTraP2 26.3.1", "known_error": "We have no test on magnets or on bands as narrow as its holes', whose masses depend strongly on the functional, and whose real carriers often hop as small polarons."}, "notes": ["A carrier's mass is the harmonic mean over directions.", "The distance to the next band is the least at one k-point, among the states within 0.1 eV of the edge.", "The masses are averaged over magnetic domains.", "The moments are held in their order, which a real crystal may have lost at 300 K. Another order, even of nearly the same energy, can halve or double a heavy mass.", "The remaining notes are on the crystal's structure and ground state.", "r²SCAN can choose the wrong magnetic order, or give one to a crystal that really has none."], "caution": "Some of these results are doubtful; see the notes after them.", "values": {"electron_mass_mₑ": 1.8, "electron_masses_by_direction_mₑ": {"along c": 0.78, "along a": 3.7, "along b": 7.7}, "electron_density_of_states_mass_mₑ": 2.8, "effective_density_of_conduction_states_at_300_K_per_cm3": 1.2e+20, "distance_to_the_next_conduction_band_of_its_spin_eV": 0.09, "hole_mass_mₑ": 3.2, "hole_masses_by_direction_mₑ": {"along c": 1.6, "along a": 6.2, "along b": 7.3}, "hole_density_of_states_mass_mₑ": 3.9, "effective_density_of_valence_states_at_300_K_per_cm3": 1.9e+20, "distance_to_the_next_valence_band_of_its_spin_eV": 0.47}, "structure": {"cell": {"a": 9.894, "b": 5.77, "c": 4.913}, "sites": [["Mg", "8b", 0.1635, 0.1692, 0], ["Mn", "4a", 0, 0.3344, 0.4911], ["N", "4a", 0, 0.372, 0.1222], ["N", "8b", 0.1478, 0.1852, 0.5686]], "relaxed_in": "r²SCAN", "starting_structure": "a calculated one from the Materials Project"}, "ground_state": {"method": "r²SCAN", "program": "dft", "energy_above_hull_meV_per_atom": 110, "magnetic_order": "antiferromagnetic", "kind_of_order_is_decided_in_this_method": false}, "notes_on_the_results": {"notes": ["HSE06 puts a band edge in another valley, so the masses may differ from these.", "The gap of these bands, 0.68 eV, is well under HSE06's, 1.85, but HSE06 can overstate the gaps of such compounds, so either may be the nearer.", "The magnetic cell is twice as large as the crystal's primitive cell. That folds the bands, so the next band can be the same one, brought from another wavevector.", "The remaining notes are on the crystal's structure and ground state.", "The magnetic order is undecided, since the lowest states are too close to rank with confidence.", "The gap depends on the order: in r²SCAN and on the same k-points, another state, with a net moment of 2.0 μB per formula unit, has a gap that is 0.28 eV narrower.", "Without a U, the gap in r²SCAN of a compound with moments on an open d shell can be several times too narrow."]}, "run_times": {"this_property": ["r²SCAN single point with band energies, 5 runs (24 atoms, 128 k-points, spin-polarised): from 36 s (bands at 56 k-points) to 1.8 min (bands at 320 k-points) on 16 vCPUs (AMD EPYC), summing to 7.0 min.", "BoltzTraP2, band interpolation and Boltzmann transport (24 atoms, 12 bands, 509 irreducible k-points): 9 s on 4 vCPUs (AMD EPYC).", "Together these used 1.9 vCPU-hours."]}}